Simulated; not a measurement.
{"material": "amorphous SiO₂/largely crystalline HfO₂ with an oxide layer of 50% Na and 50% Zr", "family": "dipole layers between amorphous silica and largely crystalline hafnia", "design": {"dopant": "Zr", "codopant": "Na", "share": 50}, "added_cations_1e14_per_cm2": {"Na": 3.63, "Zr": 3.63}, "method": "Learned potentials made this structure. NEP89 quenched the two films, and PET-MAD relaxed them, and then, with every mass set to 25 u, melted the middle of the stack at 5000 K, held it at 3200 K for 4.5 ps, cooled it to 1400 K in 9 ps and then to 100 K, and relaxed it. r²SCAN at 500 eV (PAW, Γ point, dipole correction) then relaxed it for up to 12 steps, towards 0.12 eV/Å. Atoms tagged 0 stayed where the potentials put them, and those tagged 2 moved as one body. The undoped stacks' and crystalline oxides' values were calculated beforehand in the DFT code, with the same PAW files. A threshold shift is the vacuum step of a blank, which is the same stack with a layer of HfO₂, less this stack's.", "check_against_measurements": "This method missed its check: for six elements, differences between mean shifts were 0.32 V off, where 0.25 was allowed and predicting no change gives 0.44. That supports a large change's direction, and not its size. The other quantities are unchecked. No measured shift was compared for Na. No measured shift was compared for Zr.", "limits": "There is no silicon channel, gate metal or fixed charge, and the layer was put at the interface by hand. The potentials have no explicit long-range electrostatics. PET-MAD's energies favour large dipoles more than r²SCAN's do, so it probably exaggerates differences between layers. The slab's free faces can set its gap. The melt's height is fixed by an assumed volume for each oxide, which the added thickness mostly repeats.", "note": "This is one small glass. Its step scatters from glass to glass by 0.6 to 1.2 V, depending on the layer, so only the mean of many is a prediction. A state's shares are as the DFT code divides it among the atoms, and another division would give other shares.", "zero_of_the_shifts": "The blank only adds HfO₂ to HfO₂, which should shift nothing, yet its vacuum step lies 0.26 ± 0.05 V from that of the stack with no layer, for an unknown cause. So the zero of these shifts is unsure by about that much, and those from the blank were mostly more negative than the measured ones.", "threshold_shift_of_all_cells_V": {"mean": -0.966, "standard_error": 0.083, "cells": 127, "mean_from_the_stack_with_no_layer": -0.701}, "r2SCAN": {"vacuum_step_hafnia_less_silica_eV": -0.458, "slab_gap_eV": 4.269, "highest_filled_state_shares": {"O": 0.95, "Si": 0.0, "Hf": 0.05, "Zr": 0.0, "Na": 0.0}, "lowest_empty_state_shares": {"O": 0.36, "Si": 0.01, "Hf": 0.13, "Zr": 0.5, "Na": 0.0}, "threshold_shift_V": -0.837, "largest_force_left_eV_per_angstrom": 0.117, "dopants": {"Na": {"effective_coordination_number": 4.33, "oxygen_bond_angstrom": 2.412, "share_of_its_oxygens_on_Si": 0.71, "share_of_its_oxygens_on_Hf": 0.52}, "Zr": {"effective_coordination_number": 5.25, "oxygen_bond_angstrom": 2.078, "share_of_its_oxygens_on_Si": 0.53, "share_of_its_oxygens_on_Hf": 0.53}}, "Si_O_Si_bridges": 41, "oxygens_on_one_Si": 14, "O_O_bonds": 0}, "structure_from_the_learned_potentials": {"cell_angstrom": [10.5, 10.5, 28.0], "elements": "O O Si O O O O Si O O O Si O O O Si O Si Si O O O O O O O Si O Si Si O O O Si O O Si O Si O Si O O O O Si O O Si O Si O O O O Si O O Si O O Si Si O O Si Si O Si Si O O O O Hf O O O O O O O O O Hf Hf O Hf Hf O O Hf O Hf O O O Hf O Hf Hf O O O O O O Hf Hf O O O Hf Hf O O Hf O Hf O O Hf O O O Hf O O O O Hf Hf O Hf O O O Hf O O O O Hf Hf Zr Na Na O O O O Zr O Na O O Na O O Zr O Zr", "tags": "100010011000011001001011001001101010111110011001111100111000010011110011221211122212221211122112112121212221221112121211222212211112221121112121111111111111111111", "positions_angstrom": [[6.244, 8.835, 9.641], [10.329, 9.98, 5.228], [3.38, 1.358, 5.931], [6.757, 5.049, 8.125], [0.587, 9.154, 9.824], [6.169, 8.656, 5.428], [4.841, 9.188, 7.61], [1.671, 2.646, 10.876], [1.524, 6.151, 14.274], [3.032, 5.545, 5.003], [8.821, 7.913, 5.304], [7.364, 7.682, 5.971], [7.902, 3.769, 6.156], [8.302, 7.466, 10.084], [4.238, 1.272, 10.129], [0.332, 0.782, 6.046], [10.494, 8.426, 7.336], [3.782, 2.299, 8.97], [10.331, 9.633, 8.425], [9.469, 2.91, 8.152], [8.628, 4.494, 10.059], [4.723, 3.605, 8.752], [4.768, 6.62, 8.906], [2.356, 2.922, 9.461], [10.488, 4.592, 6.448], [1.016, 7.548, 5.037], [9.931, 3.835, 9.412], [3.54, 8.05, 5.665], [9.413, 3.357, 6.591], [1.161, 5.884, 15.848], [9.594, 9.761, 15.406], [0.295, 0.471, 7.65], [0.095, 3.08, 10.706], [10.304, 8.426, 5.706], [0.066, 4.561, 15.822], [1.853, 0.997, 5.611], [0.802, 8.347, 11.27], [7.268, 8.319, 12.56], [10.424, 3.274, 14.802], [6.094, 5.081, 10.606], [2.782, 2.812, 13.499], [9.912, 2.078, 5.724], [6.963, 6.157, 5.668], [2.382, 3.545, 12.076], [0.597, 4.853, 8.884], [3.625, 4.202, 5.769], [1.872, 6.428, 7.168], [1.594, 6.98, 11.539], [7.687, 8.507, 9.009], [3.685, 8.915, 10.047], [5.46, 5.093, 9.101], [2.688, 8.397, 15.189], [3.558, 1.579, 7.538], [3.666, 2.724, 5.079], [6.956, 2.619, 14.778], [4.797, 8.331, 9.042], [3.772, 3.328, 14.666], [4.324, 0.111, 5.464], [2.386, 6.914, 5.685], [5.187, 4.408, 6.136], [7.48, 7.823, 7.571], [8.359, 7.519, 11.711], [4.714, 9.126, 6.009], [2.556, 3.998, 6.992], [9.809, 8.225, 11.973], [7.544, 4.732, 11.237], [7.96, 2.758, 13.497], [9.797, 2.126, 15.722], [6.7, 4.818, 6.514], [1.29, 4.928, 7.404], [8.231, 5.934, 12.128], [8.745, 9.757, 8.866], [6.416, 5.687, 22.933], [1.166, 8.441, 21.172], [3.063, 3.493, 17.593], [1.158, 5.714, 20.981], [9.338, 3.708, 13.679], [4.949, 9.914, 17.316], [9.752, 4.555, 19.218], [4.67, 8.443, 21.16], [4.668, 0.468, 20.976], [6.416, 0.437, 22.928], [7.89, 9.884, 17.206], [2.914, 5.689, 22.927], [9.919, 9.561, 21.47], [8.164, 1.724, 22.565], [3.059, 1.875, 18.978], [8.165, 6.973, 22.562], [1.272, 0.827, 18.863], [1.211, 2.62, 17.548], [3.122, 4.545, 19.269], [4.666, 1.726, 22.559], [4.665, 3.192, 21.17], [4.701, 0.672, 18.898], [6.442, 4.513, 19.353], [9.916, 8.126, 22.997], [2.382, 5.169, 16.621], [8.108, 0.566, 18.912], [6.414, 8.129, 22.984], [4.62, 5.932, 18.862], [4.666, 6.978, 22.554], [8.542, 1.239, 13.384], [6.414, 2.878, 22.994], [6.371, 1.843, 19.163], [1.162, 3.189, 21.169], [9.913, 5.684, 22.933], [8.172, 8.438, 21.172], [6.403, 8.43, 17.595], [9.911, 4.308, 21.462], [9.912, 2.876, 22.99], [4.047, 7.508, 17.812], [8.483, 7.444, 17.773], [8.13, 5.804, 18.858], [2.912, 4.309, 21.462], [9.857, 1.744, 19.035], [2.919, 8.128, 22.984], [2.721, 7.634, 13.363], [9.919, 0.436, 22.942], [9.744, 3.217, 17.669], [0.512, 7.158, 16.62], [2.913, 2.878, 22.99], [2.919, 9.561, 21.459], [8.171, 0.462, 20.984], [4.667, 5.713, 20.977], [6.364, 6.971, 18.983], [1.164, 1.725, 22.562], [2.92, 0.437, 22.926], [1.669, 9.308, 12.296], [6.226, 10.462, 14.765], [6.45, 9.763, 19.364], [6.435, 3.288, 17.718], [6.416, 4.31, 21.464], [8.162, 3.185, 21.17], [1.163, 6.975, 22.561], [4.213, 9.335, 12.919], [3.185, 0.414, 15.806], [8.163, 5.712, 20.981], [9.886, 8.791, 17.168], [6.178, 7.784, 15.729], [2.942, 9.877, 19.208], [1.161, 0.466, 20.981], [1.278, 2.662, 14.163], [6.422, 9.561, 21.459], [3.061, 9.129, 16.983], [8.155, 0.669, 15.425], [1.172, 0.085, 14.796], [4.448, 5.511, 15.297], [4.522, 6.879, 13.546], [3.543, 1.396, 13.171], [8.041, 4.495, 17.294], [1.162, 9.952, 17.329], [5.791, 8.459, 13.893], [1.637, 1.102, 11.261], [9.9, 0.492, 11.759], [4.798, 2.159, 17.047], [7.319, 3.422, 12.162], [0.366, 5.26, 12.393], [7.986, 1.909, 17.279], [4.923, 4.665, 17.309], [4.681, 1.33, 15.075], [9.793, 9.705, 19.145], [3.373, 10.436, 11.424]]}, "structure_after_r2SCAN": {"cell_angstrom": [10.5, 10.5, 28.0], "elements": "O O Si O O O O Si O O O Si O O O Si O Si Si O O O O O O O Si O Si Si O O O Si O O Si O Si O Si O O O O Si O O Si O Si O O O O Si O O Si O O Si Si O O Si Si O Si Si O O O O Hf O O O O O O O O O Hf Hf O Hf Hf O O Hf O Hf O O O Hf O Hf Hf O O O O O O Hf Hf O O O Hf Hf O O Hf O Hf O O Hf O O O Hf O O O O Hf Hf O Hf O O O Hf O O O O Hf Hf Zr Na Na O O O O Zr O Na O O Na O O Zr O Zr", "tags": "100010011000011001001011001001101010111110011001111100111000010011110011221211122212221211122112112121212221221112121211222212211112221121112121111111111111111111", "positions_angstrom": [[6.256, 8.763, 9.642], [10.329, 9.98, 5.228], [3.38, 1.358, 5.931], [6.757, 5.049, 8.125], [0.618, 9.171, 9.792], [6.169, 8.656, 5.428], [4.841, 9.188, 7.61], [1.72, 2.603, 10.827], [1.734, 5.922, 13.925], [3.032, 5.545, 5.003], [8.821, 7.913, 5.304], [7.364, 7.682, 5.971], [7.902, 3.769, 6.156], [8.39, 7.399, 9.99], [4.288, 1.248, 10.07], [0.332, 0.782, 6.046], [10.494, 8.426, 7.336], [3.8, 2.292, 8.954], [10.331, 9.633, 8.425], [9.469, 2.91, 8.152], [8.632, 4.444, 10.071], [4.723, 3.605, 8.752], [4.756, 6.596, 8.844], [2.337, 2.859, 9.38], [10.488, 4.592, 6.448], [1.016, 7.548, 5.037], [9.946, 3.815, 9.417], [3.54, 8.05, 5.665], [9.413, 3.357, 6.591], [1.38, 5.67, 15.508], [9.787, 9.554, 15.017], [0.295, 0.471, 7.65], [0.152, 3.079, 10.697], [10.304, 8.426, 5.706], [0.28, 4.364, 15.49], [1.853, 0.997, 5.611], [0.927, 8.242, 11.139], [7.465, 8.398, 12.364], [10.544, 3.109, 14.47], [6.087, 5.107, 10.578], [2.922, 2.722, 13.337], [9.912, 2.078, 5.724], [6.963, 6.157, 5.668], [2.577, 3.504, 11.922], [0.589, 4.856, 8.88], [3.625, 4.202, 5.769], [1.872, 6.428, 7.168], [1.759, 6.884, 11.24], [7.707, 8.481, 9.008], [3.672, 8.855, 9.976], [5.451, 5.087, 9.085], [3.027, 8.045, 14.906], [3.558, 1.579, 7.538], [3.666, 2.724, 5.079], [7.054, 2.508, 14.688], [4.813, 8.287, 9.006], [3.805, 3.147, 14.62], [4.324, 0.111, 5.464], [2.386, 6.914, 5.685], [5.187, 4.408, 6.136], [7.48, 7.823, 7.571], [8.481, 7.442, 11.613], [4.714, 9.126, 6.009], [2.556, 3.998, 6.992], [9.986, 7.975, 11.888], [7.516, 4.709, 11.215], [7.986, 2.674, 13.355], [9.958, 1.912, 15.339], [6.7, 4.818, 6.514], [1.29, 4.928, 7.404], [8.21, 5.905, 12.099], [8.749, 9.752, 8.882], [6.643, 5.39, 22.516], [1.393, 8.144, 20.756], [3.278, 3.246, 17.128], [1.385, 5.416, 20.564], [9.393, 3.593, 13.434], [5.153, 9.659, 16.92], [9.986, 4.284, 18.828], [4.897, 8.146, 20.744], [4.896, 0.17, 20.559], [6.643, 0.14, 22.512], [8.077, 9.594, 16.814], [3.141, 5.391, 22.51], [10.146, 9.264, 21.053], [8.391, 1.427, 22.149], [3.27, 1.61, 18.552], [8.392, 6.676, 22.146], [1.51, 0.571, 18.466], [1.429, 2.346, 17.115], [3.365, 4.248, 18.84], [4.893, 1.428, 22.143], [4.892, 2.894, 20.754], [4.928, 0.436, 18.497], [6.68, 4.212, 18.911], [10.143, 7.828, 22.581], [2.592, 5.007, 16.314], [8.323, 0.272, 18.524], [6.641, 7.831, 22.568], [4.863, 5.62, 18.465], [4.893, 6.68, 22.138], [8.516, 1.163, 13.096], [6.641, 2.581, 22.577], [6.599, 1.574, 18.722], [1.389, 2.891, 20.753], [10.14, 5.386, 22.516], [8.399, 8.14, 20.756], [6.594, 8.14, 17.248], [10.138, 4.01, 21.046], [10.14, 2.579, 22.574], [4.331, 7.253, 17.481], [8.669, 7.155, 17.346], [8.345, 5.509, 18.445], [3.139, 4.012, 21.046], [10.103, 1.445, 18.671], [3.146, 7.83, 22.567], [2.92, 7.424, 13.051], [10.146, 0.138, 22.525], [9.987, 2.931, 17.333], [0.713, 6.955, 16.228], [3.14, 2.58, 22.573], [3.146, 9.263, 21.042], [8.398, 0.165, 20.568], [4.894, 5.416, 20.56], [6.602, 6.674, 18.62], [1.391, 1.427, 22.145], [3.147, 0.139, 22.51], [1.774, 9.178, 12.196], [6.414, 10.273, 14.48], [6.662, 9.481, 18.958], [6.677, 3.015, 17.227], [6.643, 4.012, 21.048], [8.389, 2.887, 20.753], [1.39, 6.678, 22.145], [4.329, 9.282, 12.765], [3.321, 0.134, 15.492], [8.39, 5.415, 20.564], [10.059, 8.539, 16.784], [6.338, 7.503, 15.367], [3.16, 9.603, 18.804], [1.388, 0.169, 20.564], [1.373, 2.472, 13.817], [6.649, 9.263, 21.042], [3.267, 8.848, 16.692], [8.348, 0.426, 15.103], [1.329, -0.081, 14.52], [4.705, 5.43, 14.963], [4.737, 6.719, 13.074], [3.737, 1.353, 12.95], [8.303, 4.214, 16.88], [1.344, 9.677, 16.958], [5.924, 8.314, 13.62], [1.678, 1.055, 11.213], [9.948, 0.376, 11.593], [4.996, 1.874, 16.696], [7.225, 3.41, 12.127], [0.398, 5.264, 12.171], [8.253, 1.608, 16.929], [5.168, 4.407, 16.874], [4.825, 1.043, 14.799], [9.967, 9.387, 18.746], [3.427, 10.385, 11.33]]}, "run_times": ["melt and quench of 2 cells with the learned potential PET-MAD, 64 runs (162 atoms): 2,088 to 6,656 s each on 4 vCPUs (AMD EPYC, Intel Xeon).", "r²SCAN relaxation, 127 runs (162 atoms): 109 to 982 s each on 16 vCPUs (AMD EPYC, Intel Xeon).", "HSE06 single point, 4 runs (162 atoms): 477 to 1,001 s each on 16 vCPUs (AMD EPYC, Intel Xeon)."]}